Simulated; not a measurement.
{"formula": "FrK4Br5", "space_group": "Immm", "property": "electric field gradients and quadrupole couplings", "method": {"name": "r²SCAN+rVV10", "program": "dft", "known_error": "In our tests on 74 crystals, 83 quadrupole couplings of various elements lay typically 10% from the measured ones, and within 25% four times in five, though small ones can be far off."}, "notes": ["The gradients are for atoms at rest. Vzz is the tensor's principal value of largest size. A coupling is the size of eQVzz/h, for the isotope's tabulated quadrupole moment Q (Stone, IAEA, INDC(NDS)-0833, 2021). A site's number counts its element's sites in the structure's order.", "We haven't compared a gradient at Fr with measurement, so the known error doesn't cover it.", "The values leave out spin–orbit coupling.", "The remaining notes are on the crystal's structure and ground state.", "Nearly all the compounds of Fr from which the hull is built are copies of like elements' compounds, so a missing competing phase is likelier than usual.", "The gap of a halide in r²SCAN+rVV10 is typically 25 to 35% too narrow, by our tests.", "With spin–orbit coupling a gap in r²SCAN+rVV10 is usually too narrow, so it needn't be nearer the real one than the gap without."], "caution": "Some of these results are doubtful; see the notes after them.", "structure": {"cell": {"a": 4.698, "b": 6.815, "c": 23.902}, "sites": [["Fr", "2a", 0, 0, 0], ["K", "4i", 0, 0, 0.2068], ["K", "4i", 0, 0, 0.3975], ["Br", "2d", 0.5, 0, 0.5], ["Br", "4j", 0.5, 0, 0.1142], ["Br", "4j", 0.5, 0, 0.3025]], "relaxed_in": "r²SCAN+rVV10", "starting_structure": "a guess, made by putting other elements into another crystal's structure, with its cell estimated from like compounds, by learned potentials and a fit to DFT's volumes"}, "values": {"sites": {"Fr": {"Vzz_1e21_V_per_m2": 15.5, "asymmetry": 0.49}, "K1": {"Vzz_1e21_V_per_m2": 0.9, "asymmetry": 0.4, "isotope": "39K", "quadrupole_coupling_size_MHz": 1.31, "highest_NQR_line_MHz": 0.674}, "K2": {"Vzz_1e21_V_per_m2": 0.4, "asymmetry": 0.2, "isotope": "39K", "quadrupole_coupling_size_MHz": 0.583, "highest_NQR_line_MHz": 0.293}, "Br1": {"Vzz_1e21_V_per_m2": -6.15, "asymmetry": 0.13, "Vzz_axis": "along b (towards a neighbouring Fr)", "isotope": "79Br", "quadrupole_coupling_size_MHz": 45.9, "highest_NQR_line_MHz": 23.0}, "Br2": {"Vzz_1e21_V_per_m2": 2.8, "asymmetry": 0.32, "Vzz_axis": "along b (towards a neighbouring K)", "isotope": "79Br", "quadrupole_coupling_size_MHz": 20.9, "highest_NQR_line_MHz": 10.6}, "Br3": {"Vzz_1e21_V_per_m2": 0.43, "asymmetry": 0.89, "Vzz_axis": "along b (towards a neighbouring K)", "isotope": "79Br", "quadrupole_coupling_size_MHz": 3.23, "highest_NQR_line_MHz": 1.81}}}, "ground_state": {"method": "r²SCAN+rVV10", "program": "dft", "energy_above_hull_meV_per_atom": 35, "magnetic_order": "none"}, "notes_on_the_results": {"notes": ["By Löwdin's projections, Br1's p orbital along the axis of Vzz holds 1.94 electrons, and the two across it 1.93 each on average; Br2's p orbital along the axis of Vzz holds 1.93 electrons, and the two across it 1.93 each on average; Br3's p orbital along the axis of Vzz holds 1.93 electrons, and the two across it 1.93 each on average. These counts move charge from anions to cations, so they compare only between sites with like neighbours, and to about 0.03 electron. In our tests an imbalance of under 0.2 electron followed the gradient poorly.", "Where the asymmetry is near 1, Vzz's sign and axis say little."]}, "run_times": {"this_property": ["r²SCAN+rVV10 single point with electric field gradients (10 atoms, 96 k-points): 34 s on 4 vCPUs (Intel Xeon).", "r²SCAN+rVV10 single point (10 atoms, 96 k-points): 28 s on 4 vCPUs (Intel Xeon).", "Together these used 4.1 vCPU-minutes."]}}